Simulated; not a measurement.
{"formula": "LaY2TaO7", "space_group": "Cmcm", "property": "large polarons", "method": {"name": "r²SCAN, by Fröhlich's model and Feynman's solution of it, from the band masses, the Born charges and the vibrations at Γ", "program": "dft", "known_error": "In our tests on six simple semiconductors and halides, the electrons' coupling lay within 20% of the value that follows from measurements in five (listed by Devreese, arXiv:cond-mat/0004497) and was half of it in CuCl (whose measured phonon we took from memory), and holes, edges of d or f bands and compounds of Pb, Bi or Po weren't tested."}, "notes": ["Spin–orbit coupling is left out. Where an edge is made of the levels of Ta, other than s levels, it can change that carrier's mass severalfold, and the other values change with the mass.", "Masses are in electron masses, at the polar phonons' energy from each band edge, and α is the Fröhlich coupling. The model leaves out short-range forces, which can trap a carrier whatever its α.", "Here k is in the reciprocal vectors of the cell that is given.", "The remaining notes are on the crystal's structure and ground state.", "In a wide-gap oxide of Ti, V, Nb, Ta, Mo or W, the gap in r²SCAN is typically 0 to 15% below the measured edge of absorption, by our tests."], "values": {"electron_frohlich_coupling": null, "electron_polaron_binding_meV": null, "electron_polaron_mass_m_e": null, "hole_frohlich_coupling": 3.89, "hole_polaron_binding_meV": 289, "hole_polaron_mass_m_e": 4.9, "mean_longitudinal_polar_phonon_meV": 70}, "structure": {"cell": {"a": 7.535, "b": 10.581, "c": 7.6}, "sites": [["La", "4a", 0, 0, 0], ["Y", "8g", 0.2333, 0.266, 0.25], ["Ta", "4b", 0, 0.5, 0], ["O", "4c", 0, 0.1451, 0.25], ["O", "4c", 0, 0.4384, 0.25], ["O", "4c", 0, 0.8614, 0.25], ["O", "16h", 0.1919, 0.3741, 0.5317]], "relaxed_in": "r²SCAN", "starting_structure": "a guess, made by putting other elements into another crystal's structure, and relaxing or resizing it with learned potentials"}, "ground_state": {"method": "r²SCAN", "program": "dft", "energy_above_hull_meV_per_atom": 0, "magnetic_order": "none"}, "notes_on_the_results": {"notes": ["ε∞ is 4.29 and ε₀ is 28.2, and 1/ε∞ − 1/ε₀, as a mean over directions, is 0.197. The longitudinal polar modes that screen most lie between 53 and 87 meV.", "Electrons, at Γ: the conductivity mass is 1.9, and α uses ⟨√m⟩² = 2.2. Summed over the polar modes, α is 4.20, and with a mean phonon of 70 meV the length √(ħ/2mω) is 4.9 Å. The polaron is bound by 311 meV, and its mass is 13. With the band's anisotropy, the coupling adds to the polaron's mass, to first order, as α = 7.36 would in a round band. By direction and band, the masses run from about 0.58 to 22 or more, so one mass stands for them only roughly. The polaron's mass is unsure, since at so strong a coupling it rises steeply with any error in α, and the carrier may trap itself. Many carriers would lie further from the edge than the band was followed, so the conductivity mass and the polaron's mass are rough. None of these numbers for the electrons counts as a value, since in some directions their band turns back short of the energy at which its mass is fitted, so that the fitted masses jump from one direction to the next, and since in r²SCAN another valley at a point near k = (0.5, 0.5, 0), or a flat stretch of the band, lies within 0.05 eV of their edge, and the model leaves that out.", "Holes, at the zone-boundary point k = (0, 1, 0): the conductivity mass is 1.8, and α uses ⟨√m⟩² = 1.9. Summed over the polar modes, α is 3.89, and with a mean phonon of 70 meV the length √(ħ/2mω) is 5.3 Å. The polaron is bound by 289 meV, and its mass is 4.9. With the band's anisotropy, the coupling adds to the polaron's mass, to first order, as α = 4.43 would in a round band. By direction and band, the masses run from about 0.95 to 3.5 or more, so one mass stands for them only roughly. So heavy a carrier, with so short a length, may really be a small polaron, which this model doesn't describe.", "Each band within 0.12 eV of an edge is calculated out to 0.4 Å⁻¹ from it, and interpolated smoothly between the calculated directions. The conductivity mass is from the carriers' mean squared speed in those bands, by Boltzmann's weights. Their kT is set to two fifths of the phonons' energy, so that a parabolic band's current would be carried at that energy.", "For the coupling and the range of masses, a band is taken as a parabola in each direction, which understates α and the polaron's mass where it flattens further out. Where it doesn't reach the phonons' energy, the parabola is fitted where it comes nearest to that, and is rough. In the coupling, a split-off band counts by its Boltzmann factor at 300 K, or is left out if it's over 0.04 eV away and flat in some direction. A polaron's mass is the conductivity mass times the factor that Feynman's whole solution gives for the ellipsoid that best fits its band."]}, "run_times": {"this_property": ["r²SCAN DFPT Γ-point phonons, permittivity and Born charges with their ground state (22 atoms, 36 k-points, further k-points of its own for the field's response): 48 s on 16 vCPUs (AMD EPYC).", "r²SCAN single point with band energies, 2 runs (22 atoms, 36 k-points, bands at 56 k-points): 11 to 12 s each on 16 vCPUs (AMD EPYC).", "r²SCAN single point with band energies, 3 runs (22 atoms, 36 k-points): from 13 s (bands at 5 k-points) to 16 s (bands at 15 k-points) on 4 vCPUs (AMD EPYC), summing to 44 s.", "Together these used 22 vCPU-minutes."]}}